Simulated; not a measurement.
{"material": "amorphous La₀.₈Sr₀.₂O₁.₄ on GaN", "family": "amorphous insulators on GaN and silicon carbide", "design": {"channel": "GaN", "host": "La", "guest": "Sr", "share": 0.2, "nitrogen": 0}, "what": "one periodic stack of amorphous La₀.₈Sr₀.₂O₁.₄ and GaN(0001), with two interfaces", "formula": "Ga120La32Sr8H18N120O65", "method": "Quenched from the melt with the learned potential PET-MAD, and partly relaxed in r²SCAN with the channel's inner planes held. The barriers use this stack's line-up, HSE06 edges for the channel, and dielectric-dependent PBE0 edges for the vibrating glass. The channel is two mirrored halves, whose backs are capped with hydrogen and face each other across a gap.", "check_against_measurements": {"summary": "Barriers for holes were compared with 18 photoemission values from three groups, mostly of simple oxides on GaN. A change of insulator within one group's values was 0.63 eV off, against 1.03 eV for predicting no change, but among the metal oxides alone it was hardly better than predicting no change. Barriers for electrons failed the same check (1.6 eV off, no better than no change), and oxynitrides, the interface's own dipole and the other properties are unchecked.", "properties": {"barrier for holes": {"bar": "missed, with an error in a change of 0.63 eV, where 0.5 was allowed and predicting no change gives 1.03", "least_change_taken_as_resolved": "0.65 eV"}}, "failed": {"barrier for electrons": "an error in a change of 1.63 eV, against a bar of 0.50 and 1.60 for predicting no change"}}, "known_limit": "Against 12 measured cases on GaN and SiC, ten of this method's conduction edges were within about 0.8 eV, as often high as low. MgO's was about 3 eV too low, and that of an oxide of Al and Ti 1.5 eV too high. So a change in the barrier for electrons between insulators was no better than predicting none.", "caveats": ["By our own rule, a cell is partly crystallised if its cations' strongest Bragg peak is over half a perfect crystal's. Glassy ones have 0.15 to 0.4 of it, and some lie between.", "The hybrid's gaps of these glasses can miss those of real films by about 2 eV either way. Silica's is 9.9 eV against a measured 8.9 (Afanas'ev and Stesmans, 2000), and MgO's barriers on GaN are 2.3 eV for holes and 0.1 for electrons, against a measured 1.2 and 2.8 (Supardan and colleagues, 2019)."], "against_photoemission": "This very pair wasn't compared. In the check's La₂O₃ on GaN, the barrier for holes is 0.97 eV below one group's measured value. This design may miss by another amount.", "quench_ps": 13.8, "partly_crystallised": false, "strongest_bragg_peak_of_the_cations": 0.39, "barriers_ev": {"electrons": 2.008, "holes": -0.23}, "r2scan_gap_at_one_k_point_ev": 1.501, "largest_force_left_ev_angstrom": 0.589, "structure_from_learned_potential": {"lattice_angstrom": [[9.567, 5.524, 0.0], [-9.567, 5.524, 0.0], [0.0, 0.0, 49.539]], "sites_fractional": [["Ga", 0.9988, 0.5016, 0.5681], ["Ga", 0.1724, 0.8343, 0.5681], ["Ga", 0.0023, 0.9944, 0.568], ["Ga", 0.1686, 0.3312, 0.5689], ["Ga", 0.3331, 0.6651, 0.5582], ["Ga", 0.3351, 0.1695, 0.5675], ["Ga", 0.5046, 0.5122, 0.5664], ["Ga", 0.6761, 0.8439, 0.5682], ["Ga", 0.4984, 0.9973, 0.5691], ["Ga", 0.6643, 0.3389, 0.57], ["Ga", 0.8349, 0.6678, 0.5573], ["Ga", 0.8363, 0.1658, 0.5585], ["N", 0.1658, 0.6658, 0.5532], ["N", 0.3366, 0.0016, 0.5542], ["N", 0.1653, 0.1648, 0.5543], ["N", 0.3309, 0.4967, 0.5528], ["N", 0.5022, 0.8338, 0.5538], ["N", 0.5022, 0.3408, 0.5543], ["N", 0.6719, 0.677, 0.5527], ["N", 0.8416, 0.002, 0.5521], ["N", 0.6668, 0.1678, 0.5555], ["N", 0.8313, 0.4974, 0.5533], ["N", 0.0061, 0.8322, 0.5528], ["N", 0.0034, 0.3369, 0.5542], ["Ga", 0.1646, 0.6672, 0.5133], ["Ga", 0.3337, 0.0006, 0.5147], ["Ga", 0.1666, 0.1664, 0.5148], ["Ga", 0.3326, 0.497, 0.5131], ["Ga", 0.5024, 0.836, 0.5136], ["Ga", 0.5, 0.3337, 0.5147], ["Ga", 0.6649, 0.6677, 0.5129], ["Ga", 0.8348, 0.9982, 0.5129], ["Ga", 0.6641, 0.1669, 0.5141], ["Ga", 0.8325, 0.4967, 0.5133], ["Ga", 0.0035, 0.8361, 0.513], ["Ga", 0.0033, 0.3359, 0.5137], ["N", 0.0, 0.5, 0.501], ["N", 0.1667, 0.8333, 0.501], ["N", 0.0, 0.0, 0.501], ["N", 0.1667, 0.3333, 0.501], ["N", 0.3333, 0.6667, 0.501], ["N", 0.3333, 0.1667, 0.501], ["N", 0.5, 0.5, 0.501], ["N", 0.6667, 0.8333, 0.501], ["N", 0.5, 0.0, 0.501], ["N", 0.6667, 0.3333, 0.501], ["N", 0.8333, 0.6667, 0.501], ["N", 0.8333, 0.1667, 0.501], ["Ga", 0.0, 0.5, 0.4615], ["Ga", 0.1667, 0.8333, 0.4615], ["Ga", 0.0, 0.0, 0.4615], ["Ga", 0.1667, 0.3333, 0.4615], ["Ga", 0.3333, 0.6667, 0.4615], ["Ga", 0.3333, 0.1667, 0.4615], ["Ga", 0.5, 0.5, 0.4615], ["Ga", 0.6667, 0.8333, 0.4615], ["Ga", 0.5, 0.0, 0.4615], ["Ga", 0.6667, 0.3333, 0.4615], ["Ga", 0.8333, 0.6667, 0.4615], ["Ga", 0.8333, 0.1667, 0.4615], ["N", 0.1667, 0.6667, 0.4486], ["N", 0.3333, 1.0, 0.4486], ["N", 0.1667, 0.1667, 0.4486], ["N", 0.3333, 0.5, 0.4486], ["N", 0.5, 0.8333, 0.4486], ["N", 0.5, 0.3333, 0.4486], ["N", 0.6667, 0.6667, 0.4486], ["N", 0.8333, 1.0, 0.4486], ["N", 0.6667, 0.1667, 0.4486], ["N", 0.8333, 0.5, 0.4486], ["N", 0.0, 0.8333, 0.4486], ["N", 1.0, 0.3333, 0.4486], ["Ga", 0.1667, 0.6667, 0.4091], ["Ga", 0.3333, 1.0, 0.4091], ["Ga", 0.1667, 0.1667, 0.4091], ["Ga", 0.3333, 0.5, 0.4091], ["Ga", 0.5, 0.8333, 0.4091], ["Ga", 0.5, 0.3333, 0.4091], ["Ga", 0.6667, 0.6667, 0.4091], ["Ga", 0.8333, 1.0, 0.4091], ["Ga", 0.6667, 0.1667, 0.4091], ["Ga", 0.8333, 0.5, 0.4091], ["Ga", 0.0, 0.8333, 0.4091], ["Ga", 1.0, 0.3333, 0.4091], ["N", 0.0, 0.5, 0.3962], ["N", 0.1667, 0.8333, 0.3962], ["N", 0.0, 0.0, 0.3962], ["N", 0.1667, 0.3333, 0.3962], ["N", 0.3333, 0.6667, 0.3962], ["N", 0.3333, 0.1667, 0.3962], ["N", 0.5, 0.5, 0.3962], ["N", 0.6667, 0.8333, 0.3962], ["N", 0.5, 0.0, 0.3962], ["N", 0.6667, 0.3333, 0.3962], ["N", 0.8333, 0.6667, 0.3962], ["N", 0.8333, 0.1667, 0.3962], ["Ga", 0.0, 0.5, 0.3567], ["Ga", 0.1667, 0.8333, 0.3567], ["Ga", 0.0, 0.0, 0.3567], ["Ga", 0.1667, 0.3333, 0.3567], ["Ga", 0.3333, 0.6667, 0.3567], ["Ga", 0.3333, 0.1667, 0.3567], ["Ga", 0.5, 0.5, 0.3567], ["Ga", 0.6667, 0.8333, 0.3567], ["Ga", 0.5, 0.0, 0.3567], ["Ga", 0.6667, 0.3333, 0.3567], ["Ga", 0.8333, 0.6667, 0.3567], ["Ga", 0.8333, 0.1667, 0.3567], ["N", 0.1667, 0.6667, 0.3437], ["N", 0.3333, 1.0, 0.3437], ["N", 0.1667, 0.1667, 0.3437], ["N", 0.3333, 0.5, 0.3437], ["N", 0.5, 0.8333, 0.3437], ["N", 0.5, 0.3333, 0.3437], ["N", 0.6667, 0.6667, 0.3437], ["N", 0.8333, 1.0, 0.3437], ["N", 0.6667, 0.1667, 0.3437], ["N", 0.8333, 0.5, 0.3437], ["N", 0.0, 0.8333, 0.3437], ["N", 1.0, 0.3333, 0.3437], ["H", 0.3333, 1.0, 0.3232], ["H", 0.1667, 0.1667, 0.3232], ["H", 0.3333, 0.5, 0.3232], ["H", 0.5, 0.8333, 0.3232], ["H", 0.6667, 0.6667, 0.3232], ["H", 0.6667, 0.1667, 0.3232], ["H", 0.8333, 0.5, 0.3232], ["H", 0.0, 0.8333, 0.3232], ["H", 1.0, 0.3333, 0.3232], ["Ga", 0.9992, 0.498, 0.9996], ["Ga", 0.1649, 0.8306, 0.9953], ["Ga", 0.0058, 0.0147, 0.9987], ["Ga", 0.1705, 0.3333, 0.0075], ["Ga", 0.337, 0.6685, 0.9992], ["Ga", 0.3351, 0.17, 0.9977], ["Ga", 0.5047, 0.4974, 0.9975], ["Ga", 0.6769, 0.8341, 0.9994], ["Ga", 0.4997, 0.9958, 0.0082], ["Ga", 0.6668, 0.3227, 0.9985], ["Ga", 0.8313, 0.6577, 0.0002], ["Ga", 0.8345, 0.1628, 0.01], ["N", 0.1678, 0.667, 0.0118], ["N", 0.3326, 0.9983, 0.0115], ["N", 0.1722, 0.1684, 0.0144], ["N", 0.3377, 0.5013, 0.0123], ["N", 0.5063, 0.8317, 0.0132], ["N", 0.5036, 0.3311, 0.0119], ["N", 0.6665, 0.6638, 0.0129], ["N", 0.8369, 0.9986, 0.0149], ["N", 0.6673, 0.1619, 0.0155], ["N", 0.8316, 0.4903, 0.0133], ["N", 0.0013, 0.8381, 0.0103], ["N", 0.0018, 0.3316, 0.0144], ["Ga", 0.167, 0.6678, 0.0515], ["Ga", 0.3298, 0.9994, 0.0524], ["Ga", 0.1671, 0.1647, 0.0535], ["Ga", 0.3369, 0.5024, 0.0528], ["Ga", 0.5011, 0.831, 0.0533], ["Ga", 0.5004, 0.3335, 0.0514], ["Ga", 0.6667, 0.6654, 0.052], ["Ga", 0.8337, 0.9965, 0.0541], ["Ga", 0.666, 0.1684, 0.0551], ["Ga", 0.8328, 0.4989, 0.0523], ["Ga", 0.0003, 0.8336, 0.0509], ["Ga", 0.0014, 0.336, 0.0546], ["N", 0.0, 0.5, 0.0653], ["N", 0.1667, 0.8333, 0.0653], ["N", 0.0, 0.0, 0.0653], ["N", 0.1667, 0.3333, 0.0653], ["N", 0.3333, 0.6667, 0.0653], ["N", 0.3333, 0.1667, 0.0653], ["N", 0.5, 0.5, 0.0653], ["N", 0.6667, 0.8333, 0.0653], ["N", 0.5, 0.0, 0.0653], ["N", 0.6667, 0.3333, 0.0653], ["N", 0.8333, 0.6667, 0.0653], ["N", 0.8333, 0.1667, 0.0653], ["Ga", 0.0, 0.5, 0.1049], ["Ga", 0.1667, 0.8333, 0.1049], ["Ga", 0.0, 0.0, 0.1049], ["Ga", 0.1667, 0.3333, 0.1049], ["Ga", 0.3333, 0.6667, 0.1049], ["Ga", 0.3333, 0.1667, 0.1049], ["Ga", 0.5, 0.5, 0.1049], ["Ga", 0.6667, 0.8333, 0.1049], ["Ga", 0.5, 0.0, 0.1049], ["Ga", 0.6667, 0.3333, 0.1049], ["Ga", 0.8333, 0.6667, 0.1049], ["Ga", 0.8333, 0.1667, 0.1049], ["N", 0.1667, 0.6667, 0.1178], ["N", 0.3333, 1.0, 0.1178], ["N", 0.1667, 0.1667, 0.1178], ["N", 0.3333, 0.5, 0.1178], ["N", 0.5, 0.8333, 0.1178], ["N", 0.5, 0.3333, 0.1178], ["N", 0.6667, 0.6667, 0.1178], ["N", 0.8333, 1.0, 0.1178], ["N", 0.6667, 0.1667, 0.1178], ["N", 0.8333, 0.5, 0.1178], ["N", 0.0, 0.8333, 0.1178], ["N", 1.0, 0.3333, 0.1178], ["Ga", 0.1667, 0.6667, 0.1573], ["Ga", 0.3333, 1.0, 0.1573], ["Ga", 0.1667, 0.1667, 0.1573], ["Ga", 0.3333, 0.5, 0.1573], ["Ga", 0.5, 0.8333, 0.1573], ["Ga", 0.5, 0.3333, 0.1573], ["Ga", 0.6667, 0.6667, 0.1573], ["Ga", 0.8333, 1.0, 0.1573], ["Ga", 0.6667, 0.1667, 0.1573], ["Ga", 0.8333, 0.5, 0.1573], ["Ga", 0.0, 0.8333, 0.1573], ["Ga", 1.0, 0.3333, 0.1573], ["N", 0.0, 0.5, 0.1702], ["N", 0.1667, 0.8333, 0.1702], ["N", 0.0, 0.0, 0.1702], ["N", 0.1667, 0.3333, 0.1702], ["N", 0.3333, 0.6667, 0.1702], ["N", 0.3333, 0.1667, 0.1702], ["N", 0.5, 0.5, 0.1702], ["N", 0.6667, 0.8333, 0.1702], ["N", 0.5, 0.0, 0.1702], ["N", 0.6667, 0.3333, 0.1702], ["N", 0.8333, 0.6667, 0.1702], ["N", 0.8333, 0.1667, 0.1702], ["Ga", 0.0, 0.5, 0.2097], ["Ga", 0.1667, 0.8333, 0.2097], ["Ga", 0.0, 0.0, 0.2097], ["Ga", 0.1667, 0.3333, 0.2097], ["Ga", 0.3333, 0.6667, 0.2097], ["Ga", 0.3333, 0.1667, 0.2097], ["Ga", 0.5, 0.5, 0.2097], ["Ga", 0.6667, 0.8333, 0.2097], ["Ga", 0.5, 0.0, 0.2097], ["Ga", 0.6667, 0.3333, 0.2097], ["Ga", 0.8333, 0.6667, 0.2097], ["Ga", 0.8333, 0.1667, 0.2097], ["N", 0.1667, 0.6667, 0.2226], ["N", 0.3333, 1.0, 0.2226], ["N", 0.1667, 0.1667, 0.2226], ["N", 0.3333, 0.5, 0.2226], ["N", 0.5, 0.8333, 0.2226], ["N", 0.5, 0.3333, 0.2226], ["N", 0.6667, 0.6667, 0.2226], ["N", 0.8333, 1.0, 0.2226], ["N", 0.6667, 0.1667, 0.2226], ["N", 0.8333, 0.5, 0.2226], ["N", 0.0, 0.8333, 0.2226], ["N", 1.0, 0.3333, 0.2226], ["H", 0.3333, 1.0, 0.2432], ["H", 0.1667, 0.1667, 0.2432], ["H", 0.3333, 0.5, 0.2432], ["H", 0.5, 0.8333, 0.2432], ["H", 0.6667, 0.6667, 0.2432], ["H", 0.6667, 0.1667, 0.2432], ["H", 0.8333, 0.5, 0.2432], ["H", 0.0, 0.8333, 0.2432], ["H", 1.0, 0.3333, 0.2432], ["La", 0.7245, 0.2582, 0.751], ["Sr", 0.9984, 0.2719, 0.7016], ["O", 0.7616, 0.2331, 0.7048], ["O", 0.2797, 0.2013, 0.6547], ["O", 0.2819, 0.7229, 0.7341], ["La", 0.5862, 0.8121, 0.7537], ["O", 0.0176, 0.9557, 0.9037], ["O", 0.4935, 0.9685, 0.9011], ["O", 0.5656, 0.0169, 0.7464], ["La", 0.7181, 0.1729, 0.6263], ["O", 0.7372, 0.6614, 0.9122], ["O", 0.1525, 0.5144, 0.6866], ["O", 0.7695, 0.2171, 0.7981], ["Sr", 0.1829, 0.194, 0.9268], ["La", 0.3236, 0.0008, 0.6343], ["O", 0.5309, 0.5778, 0.761], ["O", 0.9064, 0.5161, 0.8496], ["O", 0.8196, 0.8484, 0.7431], ["O", 0.1704, 0.8205, 0.6047], ["Sr", 0.4084, 0.0468, 0.9393], ["O", 0.0024, 0.4569, 0.9645], ["O", 0.6823, 0.9504, 0.6586], ["O", 0.5138, 0.571, 0.6011], ["La", 0.3675, 0.5601, 0.6978], ["O", 0.2047, 0.2166, 0.864], ["O", 0.5457, 0.1964, 0.8407], ["O", 0.3871, 0.5432, 0.6522], ["O", 0.6615, 0.3421, 0.6067], ["La", 0.3233, 0.9509, 0.7516], ["La", 0.1728, 0.604, 0.935], ["La", 0.007, 0.9496, 0.773], ["La", 0.3719, 0.4426, 0.8745], ["O", 0.1001, 0.8019, 0.7749], ["La", 0.6688, 0.4369, 0.9347], ["O", 0.6986, 0.9082, 0.6021], ["La", 0.3333, 0.205, 0.8227], ["O", 0.5768, 0.7904, 0.7058], ["O", 0.3335, 0.1766, 0.6039], ["La", 0.7682, 0.4368, 0.6846], ["O", 0.971, 0.321, 0.7514], ["La", 0.017, 0.2843, 0.7953], ["O", 0.5762, 0.1732, 0.6577], ["La", 0.7477, 0.5988, 0.7456], ["O", 0.166, 0.827, 0.9583], ["O", 0.5366, 0.8225, 0.7981], ["La", 0.3506, 0.7776, 0.8727], ["O", 0.4979, 0.9895, 0.6062], ["La", 0.9351, 0.8462, 0.9434], ["O", 0.0997, 0.873, 0.6585], ["La", 0.9769, 0.0339, 0.8588], ["La", 0.555, 0.0057, 0.6919], ["O", 0.9858, 0.9482, 0.6038], ["O", 0.3652, 0.826, 0.6602], ["O", 0.7414, 0.6346, 0.6651], ["O", 0.3128, 0.1647, 0.9621], ["La", 0.5448, 0.0295, 0.8091], ["La", 0.4567, 0.3886, 0.6298], ["Sr", 0.8759, 0.2494, 0.9396], ["La", 0.1546, 0.7341, 0.6887], ["O", 0.336, 0.88, 0.8344], ["O", 0.2641, 0.3342, 0.713], ["La", 0.5546, 0.695, 0.9356], ["La", 0.5173, 0.7794, 0.6305], ["O", 0.0086, 0.0722, 0.9637], ["O", 0.824, 0.4966, 0.7745], ["Sr", 0.7167, 0.4078, 0.8179], ["O", 0.9922, 0.0588, 0.6832], ["O", 0.9505, 0.2615, 0.6466], ["O", 0.3661, 0.6851, 0.963], ["La", 0.9489, 0.7085, 0.6275], ["O", 0.9744, 0.5701, 0.6577], ["O", 0.9308, 0.5998, 0.7166], ["O", 0.5115, 0.4999, 0.9607], ["O", 0.7212, 0.8592, 0.9638], ["O", 0.0004, 0.0688, 0.811], ["O", 0.1905, 0.0682, 0.746], ["Sr", 0.3852, 0.3216, 0.7535], ["O", 0.3912, 0.6315, 0.9033], ["La", 0.213, 0.1128, 0.6974], ["O", 0.495, 0.259, 0.9081], ["La", 0.0119, 0.4051, 0.8738], ["O", 0.4791, 0.4342, 0.836], ["O", 0.8192, 0.3775, 0.9068], ["La", 0.0682, 0.5722, 0.7542], ["O", 0.3297, 0.982, 0.7054], ["O", 0.6211, 0.3845, 0.7256], ["O", 0.9909, 0.5154, 0.604], ["La", 0.0601, 0.1262, 0.6339], ["La", 0.7865, 0.8442, 0.6857], ["O", 0.8284, 0.6287, 0.9643], ["Sr", 0.3817, 0.5649, 0.8057], ["O", 0.9815, 0.8272, 0.8461], ["La", 0.6279, 0.1856, 0.8813], ["O", 0.2549, 0.3139, 0.7939], ["O", 0.1702, 0.3354, 0.6058], ["O", 0.1263, 0.6737, 0.8928], ["O", 0.8605, 0.172, 0.8685], ["O", 0.2584, 0.5359, 0.8532], ["La", 0.1213, 0.4829, 0.6372], ["O", 0.1366, 0.5294, 0.7954], ["La", 0.9241, 0.6864, 0.8804], ["Sr", 0.1003, 0.7119, 0.8197], ["O", 0.4447, 0.153, 0.7842], ["O", 0.1034, 0.3699, 0.916], ["O", 0.6564, 0.2553, 0.964]]}, "structure_after_r2scan": {"lattice_angstrom": [[9.567, 5.524, 0.0], [-9.567, 5.524, 0.0], [0.0, 0.0, 49.539]], "sites_fractional": [["Ga", 0.9968, 0.5008, 0.5678], ["Ga", 0.1678, 0.8336, 0.5677], ["Ga", 0.9974, 0.9907, 0.567], ["Ga", 0.1615, 0.3268, 0.5697], ["Ga", 0.3311, 0.6623, 0.559], ["Ga", 0.3345, 0.1703, 0.5678], ["Ga", 0.5002, 0.513, 0.5673], ["Ga", 0.6776, 0.8543, 0.5686], ["Ga", 0.4921, 0.9944, 0.5691], ["Ga", 0.6632, 0.3381, 0.5694], ["Ga", 0.8333, 0.6697, 0.5579], ["Ga", 0.8254, 0.1551, 0.5625], ["N", 0.1652, 0.6658, 0.553], ["N", 0.3326, 0.0016, 0.5537], ["N", 0.1628, 0.1632, 0.5545], ["N", 0.325, 0.4923, 0.5527], ["N", 0.4988, 0.8319, 0.5537], ["N", 0.5012, 0.3436, 0.5544], ["N", 0.6694, 0.6795, 0.5539], ["N", 0.8414, 0.0017, 0.5507], ["N", 0.6608, 0.1649, 0.555], ["N", 0.8304, 0.4995, 0.5529], ["N", 0.004, 0.8316, 0.5516], ["N", 0.9942, 0.3299, 0.5551], ["Ga", 0.1649, 0.6673, 0.5137], ["Ga", 0.3334, 0.0008, 0.5149], ["Ga", 0.1663, 0.1662, 0.5153], ["Ga", 0.3316, 0.4964, 0.5135], ["Ga", 0.5017, 0.8356, 0.514], ["Ga", 0.5, 0.3342, 0.5152], ["Ga", 0.6646, 0.6684, 0.5138], ["Ga", 0.8349, 0.9995, 0.5128], ["Ga", 0.6644, 0.1664, 0.5147], ["Ga", 0.8325, 0.4973, 0.5136], ["Ga", 0.003, 0.8358, 0.5129], ["Ga", 0.001, 0.3335, 0.5149], ["N", 0.0, 0.5, 0.501], ["N", 0.1667, 0.8333, 0.501], ["N", 0.0, 0.0, 0.501], ["N", 0.1667, 0.3333, 0.501], ["N", 0.3333, 0.6667, 0.501], ["N", 0.3333, 0.1667, 0.501], ["N", 0.5, 0.5, 0.501], ["N", 0.6667, 0.8333, 0.501], ["N", 0.5, 0.0, 0.501], ["N", 0.6667, 0.3333, 0.501], ["N", 0.8333, 0.6667, 0.501], ["N", 0.8333, 0.1667, 0.501], ["Ga", 0.0, 0.5, 0.4615], ["Ga", 0.1667, 0.8333, 0.4615], ["Ga", 0.0, 0.0, 0.4615], ["Ga", 0.1667, 0.3333, 0.4615], ["Ga", 0.3333, 0.6667, 0.4615], ["Ga", 0.3333, 0.1667, 0.4615], ["Ga", 0.5, 0.5, 0.4615], ["Ga", 0.6667, 0.8333, 0.4615], ["Ga", 0.5, 0.0, 0.4615], ["Ga", 0.6667, 0.3333, 0.4615], ["Ga", 0.8333, 0.6667, 0.4615], ["Ga", 0.8333, 0.1667, 0.4615], ["N", 0.1667, 0.6667, 0.4486], ["N", 0.3333, 1.0, 0.4486], ["N", 0.1667, 0.1667, 0.4486], ["N", 0.3333, 0.5, 0.4486], ["N", 0.5, 0.8333, 0.4486], ["N", 0.5, 0.3333, 0.4486], ["N", 0.6667, 0.6667, 0.4486], ["N", 0.8333, 1.0, 0.4486], ["N", 0.6667, 0.1667, 0.4486], ["N", 0.8333, 0.5, 0.4486], ["N", 0.0, 0.8333, 0.4486], ["N", 1.0, 0.3333, 0.4486], ["Ga", 0.1667, 0.6667, 0.4091], ["Ga", 0.3333, 1.0, 0.4091], ["Ga", 0.1667, 0.1667, 0.4091], ["Ga", 0.3333, 0.5, 0.4091], ["Ga", 0.5, 0.8333, 0.4091], ["Ga", 0.5, 0.3333, 0.4091], ["Ga", 0.6667, 0.6667, 0.4091], ["Ga", 0.8333, 1.0, 0.4091], ["Ga", 0.6667, 0.1667, 0.4091], ["Ga", 0.8333, 0.5, 0.4091], ["Ga", 0.0, 0.8333, 0.4091], ["Ga", 1.0, 0.3333, 0.4091], ["N", 0.0, 0.5, 0.3962], ["N", 0.1667, 0.8333, 0.3962], ["N", 0.0, 0.0, 0.3962], ["N", 0.1667, 0.3333, 0.3962], ["N", 0.3333, 0.6667, 0.3962], ["N", 0.3333, 0.1667, 0.3962], ["N", 0.5, 0.5, 0.3962], ["N", 0.6667, 0.8333, 0.3962], ["N", 0.5, 0.0, 0.3962], ["N", 0.6667, 0.3333, 0.3962], ["N", 0.8333, 0.6667, 0.3962], ["N", 0.8333, 0.1667, 0.3962], ["Ga", 0.0, 0.5, 0.3567], ["Ga", 0.1667, 0.8333, 0.3567], ["Ga", 0.0, 0.0, 0.3567], ["Ga", 0.1667, 0.3333, 0.3567], ["Ga", 0.3333, 0.6667, 0.3567], ["Ga", 0.3333, 0.1667, 0.3567], ["Ga", 0.5, 0.5, 0.3567], ["Ga", 0.6667, 0.8333, 0.3567], ["Ga", 0.5, 0.0, 0.3567], ["Ga", 0.6667, 0.3333, 0.3567], ["Ga", 0.8333, 0.6667, 0.3567], ["Ga", 0.8333, 0.1667, 0.3567], ["N", 0.1667, 0.6667, 0.3437], ["N", 0.3333, 1.0, 0.3437], ["N", 0.1667, 0.1667, 0.3437], ["N", 0.3333, 0.5, 0.3437], ["N", 0.5, 0.8333, 0.3437], ["N", 0.5, 0.3333, 0.3437], ["N", 0.6667, 0.6667, 0.3437], ["N", 0.8333, 1.0, 0.3437], ["N", 0.6667, 0.1667, 0.3437], ["N", 0.8333, 0.5, 0.3437], ["N", 0.0, 0.8333, 0.3437], ["N", 1.0, 0.3333, 0.3437], ["H", 0.3333, 1.0, 0.3232], ["H", 0.1667, 0.1667, 0.3232], ["H", 0.3333, 0.5, 0.3232], ["H", 0.5, 0.8333, 0.3232], ["H", 0.6667, 0.6667, 0.3232], ["H", 0.6667, 0.1667, 0.3232], ["H", 0.8333, 0.5, 0.3232], ["H", 0.0, 0.8333, 0.3232], ["H", 1.0, 0.3333, 0.3232], ["Ga", 0.9978, 0.4965, 0.9993], ["Ga", 0.1605, 0.8301, 0.9953], ["Ga", 0.0058, 0.0112, 0.9988], ["Ga", 0.169, 0.3333, 0.0061], ["Ga", 0.3352, 0.6718, 0.9982], ["Ga", 0.3371, 0.1751, 0.9967], ["Ga", 0.5022, 0.503, 0.9974], ["Ga", 0.6758, 0.8354, 0.999], ["Ga", 0.5006, 0.9984, 0.0067], ["Ga", 0.6669, 0.3247, 0.9983], ["Ga", 0.8277, 0.6548, 0.9995], ["Ga", 0.8354, 0.1639, 0.0085], ["N", 0.1655, 0.6676, 0.0117], ["N", 0.3324, 0.0006, 0.0109], ["N", 0.1728, 0.1694, 0.014], ["N", 0.3344, 0.5035, 0.0122], ["N", 0.5054, 0.8335, 0.0131], ["N", 0.5048, 0.3364, 0.0118], ["N", 0.6663, 0.6661, 0.013], ["N", 0.8374, 0.9998, 0.0146], ["N", 0.6683, 0.1634, 0.0152], ["N", 0.8315, 0.4904, 0.0134], ["N", 0.9975, 0.8347, 0.011], ["N", 0.0018, 0.3317, 0.0149], ["Ga", 0.1665, 0.6678, 0.0511], ["Ga", 0.33, 0.9998, 0.0517], ["Ga", 0.1674, 0.1653, 0.0529], ["Ga", 0.3361, 0.5025, 0.0523], ["Ga", 0.501, 0.8315, 0.0527], ["Ga", 0.5007, 0.3344, 0.051], ["Ga", 0.6668, 0.6659, 0.0518], ["Ga", 0.8338, 0.9972, 0.0535], ["Ga", 0.6663, 0.1682, 0.0544], ["Ga", 0.8328, 0.4989, 0.052], ["Ga", 0.9994, 0.8328, 0.0508], ["Ga", 0.0013, 0.3356, 0.0542], ["N", 0.0, 0.5, 0.0653], ["N", 0.1667, 0.8333, 0.0653], ["N", 0.0, 0.0, 0.0653], ["N", 0.1667, 0.3333, 0.0653], ["N", 0.3333, 0.6667, 0.0653], ["N", 0.3333, 0.1667, 0.0653], ["N", 0.5, 0.5, 0.0653], ["N", 0.6667, 0.8333, 0.0653], ["N", 0.5, 0.0, 0.0653], ["N", 0.6667, 0.3333, 0.0653], ["N", 0.8333, 0.6667, 0.0653], ["N", 0.8333, 0.1667, 0.0653], ["Ga", 0.0, 0.5, 0.1049], ["Ga", 0.1667, 0.8333, 0.1049], ["Ga", 0.0, 0.0, 0.1049], ["Ga", 0.1667, 0.3333, 0.1049], ["Ga", 0.3333, 0.6667, 0.1049], ["Ga", 0.3333, 0.1667, 0.1049], ["Ga", 0.5, 0.5, 0.1049], ["Ga", 0.6667, 0.8333, 0.1049], ["Ga", 0.5, 0.0, 0.1049], ["Ga", 0.6667, 0.3333, 0.1049], ["Ga", 0.8333, 0.6667, 0.1049], ["Ga", 0.8333, 0.1667, 0.1049], ["N", 0.1667, 0.6667, 0.1178], ["N", 0.3333, 1.0, 0.1178], ["N", 0.1667, 0.1667, 0.1178], ["N", 0.3333, 0.5, 0.1178], ["N", 0.5, 0.8333, 0.1178], ["N", 0.5, 0.3333, 0.1178], ["N", 0.6667, 0.6667, 0.1178], ["N", 0.8333, 1.0, 0.1178], ["N", 0.6667, 0.1667, 0.1178], ["N", 0.8333, 0.5, 0.1178], ["N", 0.0, 0.8333, 0.1178], ["N", 1.0, 0.3333, 0.1178], ["Ga", 0.1667, 0.6667, 0.1573], ["Ga", 0.3333, 1.0, 0.1573], ["Ga", 0.1667, 0.1667, 0.1573], ["Ga", 0.3333, 0.5, 0.1573], ["Ga", 0.5, 0.8333, 0.1573], ["Ga", 0.5, 0.3333, 0.1573], ["Ga", 0.6667, 0.6667, 0.1573], ["Ga", 0.8333, 1.0, 0.1573], ["Ga", 0.6667, 0.1667, 0.1573], ["Ga", 0.8333, 0.5, 0.1573], ["Ga", 0.0, 0.8333, 0.1573], ["Ga", 1.0, 0.3333, 0.1573], ["N", 0.0, 0.5, 0.1702], ["N", 0.1667, 0.8333, 0.1702], ["N", 0.0, 0.0, 0.1702], ["N", 0.1667, 0.3333, 0.1702], ["N", 0.3333, 0.6667, 0.1702], ["N", 0.3333, 0.1667, 0.1702], ["N", 0.5, 0.5, 0.1702], ["N", 0.6667, 0.8333, 0.1702], ["N", 0.5, 0.0, 0.1702], ["N", 0.6667, 0.3333, 0.1702], ["N", 0.8333, 0.6667, 0.1702], ["N", 0.8333, 0.1667, 0.1702], ["Ga", 0.0, 0.5, 0.2097], ["Ga", 0.1667, 0.8333, 0.2097], ["Ga", 0.0, 0.0, 0.2097], ["Ga", 0.1667, 0.3333, 0.2097], ["Ga", 0.3333, 0.6667, 0.2097], ["Ga", 0.3333, 0.1667, 0.2097], ["Ga", 0.5, 0.5, 0.2097], ["Ga", 0.6667, 0.8333, 0.2097], ["Ga", 0.5, 0.0, 0.2097], ["Ga", 0.6667, 0.3333, 0.2097], ["Ga", 0.8333, 0.6667, 0.2097], ["Ga", 0.8333, 0.1667, 0.2097], ["N", 0.1667, 0.6667, 0.2226], ["N", 0.3333, 1.0, 0.2226], ["N", 0.1667, 0.1667, 0.2226], ["N", 0.3333, 0.5, 0.2226], ["N", 0.5, 0.8333, 0.2226], ["N", 0.5, 0.3333, 0.2226], ["N", 0.6667, 0.6667, 0.2226], ["N", 0.8333, 1.0, 0.2226], ["N", 0.6667, 0.1667, 0.2226], ["N", 0.8333, 0.5, 0.2226], ["N", 0.0, 0.8333, 0.2226], ["N", 1.0, 0.3333, 0.2226], ["H", 0.3333, 1.0, 0.2432], ["H", 0.1667, 0.1667, 0.2432], ["H", 0.3333, 0.5, 0.2432], ["H", 0.5, 0.8333, 0.2432], ["H", 0.6667, 0.6667, 0.2432], ["H", 0.6667, 0.1667, 0.2432], ["H", 0.8333, 0.5, 0.2432], ["H", 0.0, 0.8333, 0.2432], ["H", 1.0, 0.3333, 0.2432], ["La", 0.6741, 0.2387, 0.7489], ["Sr", 0.9501, 0.2497, 0.7009], ["O", 0.7155, 0.2142, 0.7026], ["O", 0.2265, 0.1817, 0.6532], ["O", 0.2262, 0.6993, 0.7314], ["La", 0.5533, 0.8058, 0.7535], ["O", 0.0089, 0.9567, 0.905], ["O", 0.4758, 0.9607, 0.9011], ["O", 0.517, 0.9981, 0.7423], ["La", 0.6832, 0.1558, 0.6261], ["O", 0.6996, 0.645, 0.9119], ["O", 0.1039, 0.4933, 0.6875], ["O", 0.7204, 0.1907, 0.7959], ["Sr", 0.1713, 0.1931, 0.9248], ["La", 0.289, 0.9956, 0.6348], ["O", 0.4658, 0.5626, 0.7525], ["O", 0.8677, 0.4806, 0.8498], ["O", 0.7765, 0.8266, 0.7519], ["O", 0.1436, 0.8243, 0.6035], ["Sr", 0.3722, 0.027, 0.9373], ["O", 0.9972, 0.4429, 0.9651], ["O", 0.6382, 0.9234, 0.6553], ["O", 0.4927, 0.5778, 0.6009], ["La", 0.3194, 0.5491, 0.702], ["O", 0.1728, 0.2227, 0.8659], ["O", 0.5125, 0.1829, 0.8411], ["O", 0.3425, 0.5402, 0.6524], ["O", 0.6762, 0.3444, 0.6053], ["La", 0.278, 0.9284, 0.7494], ["La", 0.1593, 0.588, 0.9335], ["La", 0.9757, 0.9267, 0.7765], ["La", 0.3599, 0.4405, 0.8731], ["O", 0.0665, 0.7789, 0.7761], ["La", 0.6185, 0.419, 0.9359], ["O", 0.704, 0.9747, 0.5968], ["La", 0.2804, 0.1955, 0.8206], ["O", 0.5443, 0.776, 0.705], ["O", 0.3388, 0.1842, 0.6038], ["La", 0.7141, 0.4114, 0.6823], ["O", 0.9215, 0.3035, 0.7498], ["La", 0.9665, 0.2587, 0.7929], ["O", 0.5278, 0.1523, 0.6565], ["La", 0.6947, 0.5803, 0.7433], ["O", 0.1498, 0.8324, 0.9587], ["O", 0.4713, 0.8034, 0.7957], ["La", 0.3217, 0.7687, 0.8725], ["O", 0.4572, 0.9684, 0.6054], ["La", 0.9212, 0.8375, 0.9429], ["O", 0.0465, 0.8545, 0.6569], ["La", 0.9493, 0.0129, 0.8614], ["La", 0.5101, 0.9866, 0.6908], ["O", 0.9433, 0.9257, 0.6012], ["O", 0.3206, 0.8057, 0.6578], ["O", 0.6822, 0.5975, 0.6608], ["O", 0.3311, 0.1901, 0.961], ["La", 0.4878, 0.0126, 0.8086], ["La", 0.4044, 0.3869, 0.632], ["Sr", 0.8457, 0.2501, 0.9366], ["La", 0.1027, 0.713, 0.6879], ["O", 0.2873, 0.8631, 0.8358], ["O", 0.2167, 0.3129, 0.7113], ["La", 0.5435, 0.712, 0.9337], ["La", 0.466, 0.7687, 0.6292], ["O", 0.0132, 0.0597, 0.9636], ["O", 0.7702, 0.4773, 0.7724], ["Sr", 0.6802, 0.3871, 0.8166], ["O", 0.9366, 0.0305, 0.6818], ["O", 0.9126, 0.2404, 0.645], ["O", 0.3576, 0.7037, 0.9624], ["La", 0.9177, 0.6855, 0.6254], ["O", 0.9302, 0.5472, 0.6566], ["O", 0.88, 0.5902, 0.7151], ["O", 0.4961, 0.5184, 0.9611], ["O", 0.7148, 0.8649, 0.9634], ["O", 0.999, 0.0623, 0.8153], ["O", 0.1416, 0.0411, 0.745], ["Sr", 0.3386, 0.3011, 0.751], ["O", 0.3626, 0.6188, 0.9046], ["La", 0.1586, 0.0878, 0.6967], ["O", 0.458, 0.2497, 0.9068], ["La", 0.0001, 0.3875, 0.8713], ["O", 0.4412, 0.4243, 0.8326], ["O", 0.7811, 0.381, 0.907], ["La", 0.013, 0.5528, 0.7539], ["O", 0.2814, 0.9628, 0.7027], ["O", 0.573, 0.364, 0.7235], ["O", 0.9999, 0.5286, 0.6031], ["La", 0.0049, 0.0959, 0.6338], ["La", 0.7355, 0.8107, 0.6808], ["O", 0.812, 0.6167, 0.964], ["Sr", 0.3273, 0.55, 0.8038], ["O", 0.9236, 0.7893, 0.8487], ["La", 0.6048, 0.1829, 0.8808], ["O", 0.2115, 0.3031, 0.7907], ["O", 0.1589, 0.3255, 0.6066], ["O", 0.0972, 0.6505, 0.8923], ["O", 0.8343, 0.156, 0.8719], ["O", 0.2415, 0.5368, 0.8522], ["La", 0.0892, 0.4645, 0.6391], ["O", 0.0741, 0.4959, 0.7961], ["La", 0.8774, 0.639, 0.8817], ["Sr", 0.0587, 0.6888, 0.8211], ["O", 0.3938, 0.132, 0.7833], ["O", 0.0764, 0.3616, 0.9152], ["O", 0.6485, 0.2526, 0.9641]]}, "definitions": "The barrier for holes is the channel's valence edge less the insulator's, and that for electrons is the insulator's conduction edge less the channel's. By our own rule, the glass's valence edge passes over one filled level for every 20 anions, which in oxides usually puts it 0.2 to 0.7 eV under the highest, and with nitrogen can put it further. Its conduction edge passes over up to as many empty levels that are spread over fewer than ten atoms.", "run_times": ["r²SCAN and HSE06 on the channel's crystal (4 atoms): 11 s on 16 vCPUs (Intel Xeon).", "melt, quench and vibrations of the glass with PET-MAD, 6 runs (96 atoms): 636 to 1,810 s each on 4 vCPUs (AMD EPYC, Intel Xeon).", "r²SCAN relaxation of the glass in the DFT code, 6 runs (96 atoms): 175 to 1,143 s each on 16 vCPUs (Intel Xeon).", "levels of the glass in the DFT code, once with HSE06 and twice with dielectric-dependent PBE0, 6 runs (96 atoms): 514 to 843 s each on 16 vCPUs (Intel Xeon).", "melt and quench of the insulator on the channel with PET-MAD, 10 runs (273 atoms): 1,053 to 2,240 s each on 16 vCPUs (AMD EPYC).", "r²SCAN relaxation of the stack in the DFT code, 10 runs (363 atoms): 537 to 1,832 s each on 16 vCPUs (AMD EPYC, Intel Xeon)."]}